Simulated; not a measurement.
{"formula": "CsTmMnBr6", "space_group": "P312", "property": "magnetic ground state among collinear orders", "method": {"name": "r²SCAN+U+rVV10 (U = 1.7 eV on Mn)", "program": "our DFT code", "known_error": "On oxides and halides with a U in our tests, it told rightly whether a magnet has a net moment or is an antiferromagnet in 158 of 184, missed measured ordered moments by 0.3 μB on average, and gave an order to 10 of 11 that really have none. Its competing phases and elements may have used any of our builds. Put on one zero, their energies agreed within 0.13 meV per atom in nine of ten, but about one magnetic run in fifty ended in another state."}, "notes": ["The moments are spins alone, and a site's is that within a sphere whose radius is about 0.4 of its atom's shortest bond.", "Tm is calculated as trivalent, with its 4f electrons held in the core, so their moment and levels are left out. Its PAW file is pslibrary's, regenerated with an added f projector that was set by agreement with VASP.", "Tm's empty 4f level may really lie below the conduction band, and narrow the gap.", "In our tests on five chlorides and bromides, the gap in r²SCAN with a U was up to 1.5 eV too narrow."], "caution": "Some of these results are doubtful; see the notes after them.", "values": {"magnetic_order_without_4f_moments": "ferromagnetic", "kind_of_order_is_decided_in_this_method": false, "net_moment_without_4f_moments_μB_per_formula_unit": 5.0, "magnetisation_without_4f_moments_T": 0.17, "site_moments_without_4f_moments_μB": {"Mn": 4.57}, "list_of_orders": [{"order": "spins opposed in 2/3 of the Mn–Mn pairs at 6.99 Å and all at 8.10 Å", "energy_meV_per_magnetic_atom": -0.2}, {"order": "spins opposed in 2/3 of the Mn–Mn pairs at 6.99 Å and none at 8.10 Å", "energy_meV_per_magnetic_atom": -0.2}, {"order": "spins opposed in none of the Mn–Mn pairs at 6.99 Å and all at 8.10 Å", "energy_meV_per_magnetic_atom": 0.0}, {"order": "parallel spins", "energy_meV_per_magnetic_atom": 0}]}, "structure": {"cell": {"a": 6.991, "c": 8.095}, "sites": [["Cs", "1a", 0, 0, 0], ["Tm", "1d", "1/3", "2/3", 0.5], ["Mn", "1f", "2/3", "1/3", 0.5], ["Br", "6l", 0.3696, 0.0057, 0.3057]], "relaxed_in": "r²SCAN+U+rVV10 (U = 1.7 eV on Mn)", "starting_structure": "a calculated one from the Alexandria database"}, "ground_state": {"method": "r²SCAN+U+rVV10", "program": "our DFT code", "energy_above_hull_meV_per_atom": 41}, "notes_on_the_results": {"notes": ["By their coarse meshes of k-points, the list's energies can be several meV off.", "The magnetic order is undecided, since the lowest states are too close to rank with confidence. One of them has opposed spins and no net moment, and the values are for another.", "No state is clearly lower than this one, of those found from four collinear starts. The list's distances and energies, per Mn, are from rougher runs with fewer k-points, on the structure relaxed from parallel spins. With the full k-points, and relaxed only where that promised a gain, the best other state lies 0.2 meV per Mn lower. That is so slight that parallel spins are shown by convention. The gap depends on the order: in r²SCAN+U+rVV10 and on the same k-points, another state, with opposed spins and no net moment, has a gap that is 0.11 eV wider."]}}